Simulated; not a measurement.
{"formula": "KPbPuCl6", "space_group": "P4_2nm", "property": "relaxed structure and formation energy", "method": {"name": "r²SCAN+U (U = 1 eV on Pu)", "program": "dft", "known_error": "On 18 oxides and halides of Np and Pu in our tests, each left out of the fit of its elements' energies, it missed measured formation enthalpies by 0.04 eV per atom on average, but, partly against estimated enthalpies, it put some halides 0.05 to 0.27 too low."}, "notes": ["A learned potential took the relaxation's first steps, and DFT finished it. No distortion of lower symmetry was looked for, except any that an order of spins or orbitals brings, so the crystal may be unstable against one.", "The values with spin–orbit coupling rest on a further run, with no atom moved and the spins started along c. All the others leave it out. Without spin–orbit coupling, the formation energy of a compound of Pb or Bi is probably too low.", "The hull is built from a list of measured and predicted phases of these elements, in the same method. Most of those were relaxed by a learned potential and then loosely by DFT, which in a few left the potential's cell as it was.", "The energies of the metals with a U, and of O₂, F₂ and Cl₂, each have a shift that is fitted to measured formation enthalpies.", "The density takes Pu's mass number as 244.", "A label such as Cl1 counts that element's sites, in the structure's order.", "The formation energy is relative to bcc K, fcc Pb, Pu's fitted energy and Cl₂'s fitted energy.", "Our list of phases has no other structure of this formula, so none was compared.", "The moments on plutonium are the spins alone, without the orbital moment, which opposes the spin and is usually as large or larger. The real moments on plutonium, and their order, may be quite different, or they may vanish. With five 5f electrons plutonium's real moment is about 1 μB at most, and with six it is zero, so a larger spin here doesn't mean a larger real moment.", "Plutonium has no stable isotope, so this crystal is radioactive.", "The formation energy isn't corrected for spin–orbit coupling.", "In our tests on NpO₂ and PuO₂, the gap in r²SCAN+U was 0.9 to 1.4 eV too narrow (against the measured gaps in McCleskey et al., J. Appl. Phys. 113, 013515, 2013).", "With spin–orbit coupling a gap in r²SCAN+U is usually too narrow, so it needn't be nearer the real one than the gap without.", "r²SCAN+U can choose the wrong magnetic order, or give one to a crystal that really has none."], "caution": "Some of these results are doubtful; see the notes after them.", "structure": {"cell": {"a": 6.753, "c": 13.352}, "sites": [["K", "2a", 0, 0, 0], ["Pb", "2a", 0, 0, 0.3321], ["Pu", "2a", 0, 0, 0.6658], ["Cl", "4c", 0.1813, 0.1813, 0.5055], ["Cl", "4c", 0.1971, 0.1971, 0.8156], ["Cl", "4c", 0.2139, 0.2139, 0.1747]], "relaxed_in": "r²SCAN+U (U = 1 eV on Pu)", "before_relaxation": {"source": "a calculated one from the Alexandria database", "space_group": "P4_2nm", "cell": {"a": 6.809, "c": 13.396}, "sites": [["K", "2a", 0, 0, 0], ["Pb", "2a", 0, 0, 0.3316], ["Pu", "2a", 0, 0, 0.666], ["Cl", "4c", 0.1791, 0.1791, 0.5069], ["Cl", "4c", 0.1969, 0.1969, 0.8134], ["Cl", "4c", 0.2164, 0.2164, 0.1759]]}}, "values": {"formation_energy_eV_per_atom": -2.027, "energy_above_hull_meV_per_atom": 48, "band_gap_eV": 2.03, "gap_is_direct": true, "least_direct_gap_eV": 2.03, "density_g_per_cm3": 3.83, "volume_Å3_per_atom": 33.83, "magnetic_order": "ferromagnetic", "kind_of_order_is_decided_in_this_method": false, "net_moment_μB_per_formula_unit": 5.0, "band_gap_with_spin_orbit_eV": 1.76, "dimensions_of_bonding": 3, "is_polar": true, "nearest_neighbours_Å": {"Pu–Cl": 2.74, "Pb–Cl": 2.89, "K–Cl": 3.04}, "neighbours": {"K": "6 Cl (2 at 3.04 and 4 at 3.10 Å) [KCl₆ octahedron, angles 75 to 101°]", "Pb": "6 Cl (2 at 2.89, 2 at 2.90 and 2 at 2.93 Å) [PbCl₆ octahedron, angles 74 to 99°]", "Pu": "6 Cl (2 at 2.74 and 4 at 2.75 Å) [PuCl₆ octahedron, angles 78 to 98°]", "Cl1": "1 Pu at 2.75 Å, 1 Pb at 2.89 Å and 1 K at 3.04 Å", "Cl2": "1 Pu at 2.75 Å, 1 Pb at 2.90 Å and 1 K at 3.10 Å", "Cl3": "1 Pu at 2.74 Å, 1 Pb at 2.93 Å and 1 K at 3.10 Å"}, "lowest_mixture_of_other_formulas": [{"formula": "K2PuCl5", "space_group": "Pnma", "share_of_atoms": 0.444, "formation_energy_eV_per_atom": -2.403, "structure_is_from": "the Materials Project"}, {"formula": "PbCl2", "space_group": "Pnma", "share_of_atoms": 0.333, "formation_energy_eV_per_atom": -1.383, "structure_is_from": "the Materials Project"}, {"formula": "PuCl3", "space_group": "P6_3/m", "share_of_atoms": 0.222, "formation_energy_eV_per_atom": -2.461, "structure_is_from": "the Materials Project"}], "energy_above_that_mixture_meV_per_atom": 48}, "notes_on_the_results": {"notes": ["The lowest orders that were compared lie within 1 meV per magnetic atom of each other, so in this method the crystal would order only below about 10 K, if at all, unless other pairs of spins couple more strongly.", "Through its 6 Cl, Pb shares an edge with 1 Pu, and corners with 4 Pu. Through its 6 Cl, Pu shares an edge with 1 Pb, and corners with 4 Pb. That count leaves out K.", "The magnetic order is undecided, since the lowest states are too close to rank with confidence.", "Occupations of the f shells' natural orbitals, out of 1 for each spin, with U = 1 eV on Pu: Pu, majority 1.00, 0.99 × 4, 0.07, 0.06 and minority 0.04 × 2, 0.03, 0.01 × 3, 0.00. These 5f orbitals are found without spin–orbit coupling, which would mix them, so the real states are combinations of them.", "The electrons with a U may settle in several states, and this is the lowest that a search found in this cell.", "The band gap is direct, at A. Both edges of the gap belong to the majority spin. The valence bands are as high at Γ, to within 0.01 eV."]}, "run_times": {"relaxation_and_ground_state": ["The learned potential PET-OMat, first guess at the structure, which DFT may not use (18 atoms): 9 s on 4 vCPUs (AMD EPYC).", "r²SCAN+U single point, 10 runs (spin-polarised): from 29 s (18 atoms, 8 k-points, light settings) to 2.2 min (18 atoms, 16 k-points) on 4 vCPUs (Intel Xeon), summing to 14 min.", "r²SCAN+U single point, 6 runs (spin-polarised): from 23 s (36 atoms, 8 k-points, light settings) to 2.2 min (36 atoms, 32 k-points) on 16 vCPUs (Intel Xeon), summing to 6.0 min.", "r²SCAN+U search for the lowest filling of the orbitals, 2 runs (18 atoms, 8 k-points, spin-polarised, light settings): 61 s to 6.3 min each on 4 vCPUs (Intel Xeon).", "r²SCAN+U relaxation (18 atoms, 16 k-points, spin-polarised, 5 steps): 92 s on 16 vCPUs (Intel Xeon).", "r²SCAN+U single point with band energies, 3 runs (18 atoms, spin-polarised): from 69 s (18 k-points, bands at 14 k-points) to 1.9 min (64 k-points, bands at 30 k-points) on 16 vCPUs (Intel Xeon), summing to 4.5 min.", "r²SCAN+U+SOC single point with band energies, 2 runs (18 atoms, 18 k-points): 3.4 min (bands at 14 k-points) and 19 min (with a search for the band edges over many further k-points) on 16 vCPUs (Intel Xeon).", "Together these used 11 vCPU-hours."]}}